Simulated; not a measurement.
{"formula": "Ca5SeS4", "space_group": "C2/m", "property": "point defect", "of": {"defect": "N on Se's site"}, "method": {"name": "HSE06 supercell at one k-point, with the atoms held where r²SCAN left them after a search in PBEsol, and corrected for its size", "program": "VASP 6.6.1, with our DFT code for the band gap and the permittivities, and pydefect 0.10.1 for the correction"}, "notes": ["Charges from +1 to −1 were calculated, in a supercell of 50 atoms whose images lie 10.0 Å apart. There, at one mean-value k-point, away from Γ, VASP relaxed ten defect structures with PBEsol, and then, with r²SCAN, the best at each charge that the defect held. A relaxation stops, often at its first step in the second functional, once it is predicted to gain under 4 meV more in the first or 8 meV in the second, and that gain is counted. One that runs out of steps may have up to 50 meV left. The size correction (after Kumagai and Oba) uses a static permittivity of 10.9 to 11.0 by axis.", "Each charge's spin was chosen at a k-point that splits degenerate levels, and in PBEsol unless another came close there, so a higher one may be the true one. Only the nearest neighbours are listed, so longer bonds may be left out.", "The remaining notes are on the crystal's structure and ground state.", "The gap in r²SCAN is typically 20 to 30% too narrow, by our tests."], "caution": "Some of these results are doubtful; see the notes after them.", "structure": {"cell": {"a": 13.471, "b": 4.06, "c": 9.952, "beta": 119.5}, "sites": [["Ca", "2a", 0, 0, 0], ["Ca", "4i", 0.2022, 0, 0.805], ["Ca", "4i", 0.3968, 0, 0.6038], ["Se", "2c", 0, 0, 0.5], ["S", "4i", 0.2004, 0, 0.298], ["S", "4i", 0.4006, 0, 0.0993]], "relaxed_in": "r²SCAN", "starting_structure": "a calculated one from the Alexandria database"}, "values": {"host_band_gap_eV": 3.23, "stable_charges": [1, 0, -1], "transition_levels": [{"charges": "+1/0", "above_valence_band_eV": 0.47, "below_conduction_band_eV": 2.76}, {"charges": "0/-1", "above_valence_band_eV": 1.25, "below_conduction_band_eV": 1.98}]}, "ground_state": {"method": "r²SCAN", "program": "our DFT code", "energy_above_hull_meV_per_atom": 6, "magnetic_order": "none"}, "notes_on_the_results": {"notes": ["VASP then ran HSE06 on three of the defect's structures and on the perfect cell, with the atoms held. Those are the states that were stable in r²SCAN or might become so, and the hybrid hasn't tested any other charge. The valence-band top is the perfect cell's highest level, moved by r²SCAN's step from its k-point to the true top, and the gap of 3.2 eV is HSE06's by our DFT code.", "As the Fermi level rises through the gap, the defect's charge goes from +1 to 0, then −1. (+1/0) lies 0.47 eV above the valence-band top and 2.76 eV below the conduction-band bottom. (0/−1) lies 1.25 eV above the valence-band top and 1.98 eV below the conduction-band bottom.", "Counting from the valence-band top, the study from r²SCAN's energies, in the same gap, has (+1/0) at 0.37 eV; (0/−1) at 1.22 eV.", "At a charge of −1, it has 6 Ca at 2.57 Å, where Se had 6 Ca at 2.92 Å. At a charge of 0, with one unpaired electron and 90% of the atoms' spin on one N, it has 6 Ca at 2.70 to 2.77 Å, where Se had 6 Ca at 2.92 Å. At a charge of +1, with two unpaired electrons and 92% of the atoms' spin on one N, it has 6 Ca at 2.91 to 2.94 Å, where Se had 6 Ca at 2.92 Å.", "HSE06 often makes so wide a gap too narrow, by a few tenths of an eV or, in the widest, by over 2 eV, so levels may lie further from one edge or both than is given, and one just inside the true gap may be missed."], "on_the_method": {"known_error": "Only two deep acceptors' levels were checked, which were 0.06 and 0.13 eV deeper than measured."}}, "run_times": {"this_property": ["Our DFT code, r²SCAN single point (10 atoms, 48 k-points): 5 s on 4 vCPUs (AMD EPYC).", "Our DFT code, HSE06 single point with band energies (10 atoms, 54 k-points, bands at 2 k-points): 95 s on 16 vCPUs (AMD EPYC).", "Our DFT code, r²SCAN single point with band energies (10 atoms, 108 k-points, bands at 4 k-points): 15 s on 4 vCPUs (AMD EPYC).", "Our DFT code, r²SCAN DFPT Γ-point phonons, permittivity and Born charges with their ground state (10 atoms, 48 k-points, further k-points of its own for the field's response): 38 s on 16 vCPUs (AMD EPYC).", "pydefect, finite-size charge corrections, 11 runs: 2 to 3 s each on 4 vCPUs, summing to 23 s.", "Its runs, timed or not, include those on the perfect crystal, and the semilocal search for the defect's structures."]}}